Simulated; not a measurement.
{"formula": "LaYSe3", "space_group": "Pmmn", "property": "orbital make-up of the electronic states", "method": {"name": "r²SCAN+rVV10, with Löwdin's projections of the states", "program": "our DFT code", "known_error": "In our tests on 61 crystals, our DFT code and VASP agreed within 0.05 eV on a centre and 1 point on a share nine times in ten, but another choice of orbitals often changes a share by 10 to 60% of itself, and typically moves a centre by 0.1 eV, or by 0.3 for an early metal's d and 0.7 for a metal's p."}, "notes": ["Our DFT code projects the states on free atoms' orbitals, made orthogonal by Löwdin's method, and our own script averages over energy, so counts and shares are approximate.", "A shell's centre is the mean energy of the middle 80% of its filled states, over all its element's atoms, and its marks are the means around their 10% and 90% points. Its count includes its share of the bonds, so a formally empty shell has one too.", "The shares of the highest filled and the lowest empty state are means over any states that are degenerate with them. Those within 0.3 eV can differ, since a flatter band nearby can outweigh that state.", "The rest of the states lies in shells that aren't named, such as most elements' outer s, or in no orbital, as between the atoms. Most metals' empty p shells aren't projected on, so their neighbours' counts and shares take in part of that weight.", "The d shells of La and Y are wide enough to take in part of the neighbours' states, so their weight in the filled states can be too high.", "The f shell of La is empty in the free atom, so its count is mixed in from other states, and its weight in the filled states depends much on the projection.", "r²SCAN puts the empty f levels of La too low, so their share of the lowest empty states can be too high.", "These states are calculated without spin–orbit coupling, which would split Se 4p."], "caution": "The crystal's structure or ground state is in some doubt; see the notes after the results.", "structure": {"origin_choice": 2, "cell": {"a": 4.176, "b": 7.03, "c": 9.131}, "sites": [["La", "2a", 0.25, 0.25, 0.1503], ["Y", "2b", 0.25, 0.75, 0.3992], ["Se", "2b", 0.25, 0.75, 0.0737], ["Se", "4e", 0.25, 0.5179, 0.6638]], "relaxed_in": "r²SCAN+rVV10", "starting_structure": "a calculated one from the Alexandria database"}, "values": {"filled_shells": {"La 5d": {"electrons_per_atom": 1.7, "centre_eV": null, "lower_mark_eV": null, "upper_mark_eV": -1.1}, "La 4f": {"electrons_per_atom": 0.2, "centre_eV": -1.52, "lower_mark_eV": -3.4, "upper_mark_eV": -0.7}, "Y 4d": {"electrons_per_atom": 1.8, "centre_eV": null, "lower_mark_eV": null, "upper_mark_eV": -1.0}, "Se 4p": {"electrons_per_atom": 4.7, "centre_eV": -2.25, "lower_mark_eV": -3.8, "upper_mark_eV": -0.8}}, "shares_within_0.3_eV_of_the_valence_band_top_percent": {"Se 4p": 89, "Y 4d": 5, "La 5d": 2, "La 4f": 2, "the rest": 2}, "shares_within_0.3_eV_of_the_conduction_band_bottom_percent": {"La 5d": 42, "Y 4d": 37, "Se 4p": 7, "La 4f": 6, "the rest": 9}, "shares_of_the_highest_filled_state_percent": {"Se 4p": 91, "Y 4d": 4, "La 5d": 2, "La 4f": 1, "the rest": 2}, "shares_of_the_lowest_empty_state_percent": {"La 5d": 45, "Y 4d": 38, "La 4f": 5, "Se 4p": 3, "the rest": 9}}, "ground_state": {"method": "r²SCAN+rVV10", "program": "our DFT code", "energy_above_hull_meV_per_atom": 51, "magnetic_order": "none"}, "notes_on_the_results": {"notes": ["Part of La 5d lies far down, among the s bands, which pull its lower mark down to −10.8 eV, and can pull its centre too, which comes out at −3.08 eV, so neither is given as a value.", "Part of Y 4d lies far down, among the s bands, which pull its lower mark down to −11.4 eV, and can pull its centre too, which comes out at −3.40 eV, so neither is given as a value.", "Energies are from the valence-band top, and states are counted down to −12 eV, or −17 for La 5d, Y 4d and Se 4p. A shell may have gaps between its marks, so its centre is a mean and needn't be a level. Weight in a distant band can pull a mark far out, and the centre too.", "The remaining notes are on the crystal's structure and ground state.", "Another structure of this formula, one from Alexandria in space group Pnma, lies 49 meV per atom below the crystal.", "At its size, the gap in r²SCAN+rVV10 is typically 20 to 40% too narrow, by our tests, and can be under half the real one."]}, "run_times": {"this_property": ["Our DFT code, r²SCAN+rVV10 single point with density of states (10 atoms, 112 k-points, 624-point k-mesh for the density of states): 23 s on 16 vCPUs (AMD EPYC)."]}}